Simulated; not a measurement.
{"formula": "ZnP4", "space_group": "P4_12_12", "property": "point defect", "of": {"defect": "P vacancy", "site": ["P", "8b", 0.0122, 0.8988, 0.1251]}, "method": {"name": "r²SCAN supercell at one k-point, searched from several starting structures in PBEsol, corrected for its size, and set against HSE06's band edges", "program": "VASP 6.6.1, with our DFT code for the band edges and the permittivity, and pydefect 0.10.1 for the correction"}, "notes": ["Only the nearest neighbours are listed, so longer bonds may be left out.", "The remaining notes are on the crystal's structure and ground state.", "The gap in r²SCAN is typically 20 to 30% too narrow, by our tests."], "caution": "Some of these results are doubtful; see the notes after them.", "values": {"host_band_gap_eV": 1.55, "stable_charges": [1, -1], "further_charges_may_be_stable": true, "transition_levels": [{"charges": "+1/-1", "above_valence_band_eV": 0.8, "below_conduction_band_eV": 0.75}], "formation_energy_with_fermi_level_at_valence_band_top_eV": {"+1": 0.19, "-1": 1.79}, "formation_energy_with_fermi_level_in_mid_gap_eV": 0.97, "growth_for_these_energies": {"favours_the_defect": "most", "chemical_potentials_from_elements_at_0_K_eV": {"P": 0.0}, "in_equilibrium_with": ["the phases into which the crystal would decompose, in its place", "elemental P"]}}, "structure": {"cell": {"a": 5.021, "c": 14.531}, "sites": [["Zn", "4a", 0.1969, 0.1969, 0], ["P", "8b", 0.0122, 0.8988, 0.1251], ["P", "8b", 0.0748, 0.6813, 0.799]], "relaxed_in": "r²SCAN", "starting_structure": "a calculated one from the Materials Project"}, "ground_state": {"method": "r²SCAN", "program": "our DFT code", "energy_above_hull_meV_per_atom": 49, "magnetic_order": "none"}, "notes_on_the_results": {"notes": ["Charges from +3 to −1 were calculated, in a supercell of 80 atoms whose images lie 10.0 Å apart. There, at one mean-value k-point, away from Γ, VASP relaxed 16 defect structures with PBEsol, and then, with r²SCAN, the best at each charge that the defect held. A relaxation stops, often at its first step in the second functional, once it is predicted to gain under 4 meV more in the first or 8 meV in the second, and that gain is counted. One that runs out of steps may have up to 50 meV left. The size correction (after Kumagai and Oba) uses a static permittivity of 18 to 76 by axis. Of two sites it is on the one that is lowest at a charge of +1, by 0.20 eV in PBEsol. Its other charges were started only there, and on another site its levels may differ.", "Aligned by the mean electrostatic potential, HSE06's valence-band top lies 0.26 eV below r²SCAN's, and its conduction-band bottom 0.14 eV above r²SCAN's, whose gap is 1.15 eV with the supercell's settings. Unless it is said below, a deep level stays put while those edges move, so its depth changes by that edge's shift.", "The level (+1/−1) is where those two charges cross, but the charge 0 may be stable between them, since not every starting structure settled in the search for a distortion that traps its electron. The charge of −1 may not be stable at all, since the state at a charge of 0 may lie lower.", "At a charge of +1, one P atom nearby moves 1.0 Å, to lie between two empty sites, and then has 3 P at 2.22 to 2.35 Å. At a charge of −1, its 2 nearest P (at first 2.19 Å away) move about 0.15 Å inwards, and its 2 nearest Zn (at first 2.54 Å away) move about 0.3 Å outwards.", "These energies put the crystal 49 meV per atom above its competing phases of other formulas, so it is taken as level with them, which narrows the chemical potentials' range or fixes them.", "Not every starting structure settled in the search for a distortion that traps an electron at a charge of +1, so a lower state at a charge of 0 may have been missed.", "These further numbers aren't settled. A state at a charge of 0 isn't counted, since a carrier might trap itself more deeply. If it is counted, then by r²SCAN's own states, at +1, 0 and −1, the metastable (+1/0) lies 0.35 eV below the conduction-band bottom. A carrier in a wide orbital is counted from its band edge there, and moves with it from r²SCAN to HSE06. The energy of so spread a hole depends on the cell. At its one k-point, the perfect crystal's highest filled level lies 0.09 eV below the valence-band top.", "A separate search, for the crystal's doping limits, found this defect lower, with a formation energy at the valence-band top of 4.74 eV at a charge of −3, though perhaps on another site. So a stable charge or a level may be missing or wrong here."], "on_the_method": {"known_error": "This sort of defect wasn't checked systematically, but donors' levels deeper than 0.1 eV were 0.4 eV from measured ones on average, and anion vacancies' 0.6 eV; formation energies were 0.5 eV off for Schottky and Frenkel pairs, nearly all in halides, and a like calculation of neutral oxygen vacancies was 0.8 eV off."}}, "run_times": {"this_property": ["Our DFT code, r²SCAN single point (20 atoms, 32 k-points): 12 s on 4 vCPUs (AMD EPYC).", "Our DFT code, HSE06 single point with band energies (20 atoms, 50 k-points, bands at 4 k-points): 4.1 min on 16 vCPUs (AMD EPYC).", "Our DFT code, r²SCAN single point with band energies (20 atoms, 50 k-points, bands at 4 k-points): 13 s on 4 vCPUs (AMD EPYC).", "Our DFT code, r²SCAN DFPT Γ-point phonons, permittivity and Born charges with their ground state (20 atoms, 72 k-points, further k-points of its own for the field's response): 92 s on 16 vCPUs (AMD EPYC).", "Our DFT code, r²SCAN DFPT Γ-point phonons with their ground state (20 atoms, 256 k-points): 2.6 min on 16 vCPUs (AMD EPYC).", "pydefect, finite-size charge corrections, 15 runs: 2 to 4 s each on 4 vCPUs (AMD EPYC), summing to 44 s.", "Its runs, timed or not, include those on the perfect crystal, and any on an element, but not those behind its hull of competing phases."]}}